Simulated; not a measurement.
{"formula": "NH4Fe(HAsO4)2", "space_group": "P-1", "property": "Bader charges", "method": {"name": "r²SCAN+U (U = 2.5 eV on Fe), with Bader's analysis of the density", "program": "our DFT code", "known_error": "In our tests on over 100 crystals, our DFT code's and VASP's mean charges of an element differed by 0.01 e in the median, and by about 0.3 e at most, in perchlorates, where our DFT code's match a calculation with all the electrons."}, "notes": ["Sites are numbered by element in the order of the structure's list, and are given only where an element's atoms differ by 0.05 e or more.", "A Bader charge is not an oxidation state: in a salt it's usually smaller, and in an alloy it also counts how the atoms share the space.", "Our own script averages the atoms' charges, and gives any maximum of the density on a bond between two like atoms of a non-metal or metalloid to those atoms.", "The remaining notes are on the crystal's structure and ground state.", "In our tests on oxides, the gap in r²SCAN with a U missed measured ones by 0.5 eV on average, and was about as often too wide as too narrow.", "r²SCAN+U can choose the wrong magnetic order, or give one to a crystal that really has none."], "values": {"mean_charges_e": {"N": -1.31, "H": 0.57, "Fe": 2.04, "As": 2.85, "O": -1.24}, "charges_of_unlike_sites_e": {"N1": -1.58, "N2": -1.17, "H1": 0.52, "H2": 0.57, "H3": 0.59, "H4": 0.49, "H5": 0.65, "H6": 0.52, "H7": 0.5, "H8": 0.66, "H9": 0.64, "O1": -1.24, "O2": -1.21, "O3": -1.24, "O4": -1.24, "O5": -1.23, "O6": -1.26, "O7": -1.24, "O8": -1.22, "O9": -1.23, "O10": -1.23, "O11": -1.23, "O12": -1.25}, "mean_basin_volumes_Å3": {"N": 17.3, "H": 2.2, "Fe": 7.5, "As": 7.6, "O": 15.4}}, "structure": {"cell": {"a": 7.253, "b": 9.082, "c": 9.759, "alpha": 64.52, "beta": 71.25, "gamma": 70.15}, "sites": [["N", "1a", 0, 0, 0], ["N", "2i", 0.1035, 0.1561, 0.5368], ["H", "2i", 0.0491, 0.7939, 0.4368], ["H", "2i", 0.1345, 0.933, 0.0305], ["H", "2i", 0.0393, 0.1221, -0.0203], ["H", "2i", 0.1498, 0.1902, 0.4189], ["H", "2i", 0.0919, 0.7437, 0.7349], ["H", "2i", 0.1337, 0.0273, 0.591], ["H", "2i", 0.1784, 0.2006, 0.5779], ["H", "2i", 0.2239, 0.5492, 0.3041], ["H", "2i", 0.3999, 0.968, 0.7709], ["Fe", "1h", 0.5, 0.5, 0.5], ["Fe", "2i", 0.2994, 0.2733, 0.0579], ["As", "2i", 0.0445, 0.4347, 0.7853], ["As", "2i", 0.406, 0.6521, 0.7754], ["As", "2i", 0.4199, 0.8738, 0.2348], ["O", "2i", 0.0721, 0.3717, 0.21], ["O", "2i", 0.0886, 0.2771, 0.955], ["O", "2i", 0.1006, 0.6351, 0.2714], ["O", "2i", 0.2052, 0.7994, 0.6974], ["O", "2i", 0.2417, 0.054, 0.2113], ["O", "2i", 0.2585, 0.4477, 0.6554], ["O", "2i", 0.3106, 0.5075, 0.9332], ["O", "2i", 0.3334, 0.7278, 0.3988], ["O", "2i", 0.3742, 0.0922, 0.7391], ["O", "2i", 0.4259, 0.4174, 0.3619], ["O", "2i", 0.4709, 0.8216, 0.0788], ["O", "2i", 0.4952, 0.2325, 0.1849]], "relaxed_in": "r²SCAN+U (U = 2.5 eV on Fe)", "starting_structure": "a measured one from the Crystallography Open Database"}, "ground_state": {"method": "r²SCAN+U", "program": "our DFT code", "energy_above_hull_meV_per_atom": 94, "magnetic_order": "antiferromagnetic"}, "run_times": {"this_property": ["Our DFT code, r²SCAN+U single point with Bader charges (108 atoms, 40 k-points, spin-polarised): 9.8 min on 16 vCPUs (AMD EPYC)."]}}